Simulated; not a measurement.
{"formula": "Ba2CrMoO6", "space_group": "I4/mmm", "property": "refractive index and optical absorption", "method": {"name": "r²SCAN+U by independent particles, moved to HSE06's gap, without excitons, local fields, phonons or spin–orbit coupling", "program": "dft", "known_error": "We have no test on magnets, and in our tests on 54 other crystals with direct gaps over 1.2 eV, it missed the refractive index measured below the gap by 3% on average."}, "notes": ["Those differ slightly, which adds to the error of any difference between the runs, and can by itself fail a check.", "In a magnet one shift for all transitions is crude, and those within an ion's own shell, which colour many such crystals, are missing.", "The onsets share the error of HSE06's gap. In our tests on 44 magnetic insulators of 3d metals, HSE06 missed the measured gap, mostly an edge of absorption, by 0.7 eV on average, and was usually too wide.", "The remaining notes are on the crystal's structure and ground state.", "The gap in r²SCAN+U may be too narrow, but a U on Mo or W can also open a gap in a crystal that is really a metal.", "r²SCAN+U can choose the wrong magnetic order, or give one to a crystal that really has none."], "caution": "Some of these results are doubtful; see the notes after them.", "structure": {"cell": {"a": 5.722, "c": 7.873}, "sites": [["Ba", "4d", 0, 0.5, 0.25], ["Cr", "2a", 0, 0, 0], ["Mo", "2b", 0, 0, 0.5], ["O", "4e", 0, 0, 0.2566], ["O", "8h", 0.2494, 0.2494, 0]], "relaxed_in": "r²SCAN+U (U = 1 eV on Cr and 2.7 eV on Mo)", "starting_structure": "a calculated one from the Materials Project"}, "values": {"refractive_index_at_long_wavelengths": 2.42, "electronic_permittivity": 5.87, "refractive_index_at_589_nm": 2.62, "refractive_index_at_589_nm_by_polarisation": {"across c": 2.54, "along c": 2.77}, "birefringence_at_long_wavelengths": 0.13, "birefringence_at_589_nm": 0.223, "abbe_number": null, "onset_of_direct_absorption_at_1_per_μm_eV": 2.85, "onset_above_band_gap_eV": 1.63, "onset_of_direct_absorption_at_10_per_μm_eV": 2.88, "direct_absorption_at_589_nm_per_μm": 0.1, "efficiency_of_an_ideal_solar_cell_0.5_μm_thick_by_direct_absorption_percent": 3.3}, "ground_state": {"method": "r²SCAN+U", "program": "dft", "energy_above_hull_meV_per_atom": 14, "magnetic_order": "antiferromagnetic"}, "notes_on_the_results": {"notes": ["Every transition is moved up by 0.40 eV, which makes the least direct gap 1.22 eV, as in HSE06. That is also its band gap.", "The transition across r²SCAN+U's least direct gap is forbidden or nearly so: its Kane energy 2|p|²/m is under 0.01 eV. The first transition at that point whose mean Kane energy is 1 eV or more lies 2.84 eV higher.", "Direct absorption that is under 1 per μm, but can still matter in a thick piece, begins at the least direct gap of 1.22 eV.", "The polarisations' onsets lie close together: their spread, from where one reaches 1 per μm to where all do, is 0.07 eV.", "Up to 8 eV, the mean ε₂, smoothed, has peaks of 4.8 at 3.0 eV, 6.4 at 4.4 eV and 5.6 at 5.0 eV.", "Light of 589 nm lies above the direct gap, so the index there is the real part of a complex one, which we haven't tested and which can change fast with the wavelength. The mean index rises by 0.2329 from 656 to 486 nm, for an Abbe number of 7.0, which doesn't count, since the crystal absorbs at or near those wavelengths.", "Sunlight (AM1.5G) offers 39.0 mA/cm² above the band gap of 1.22 eV, of which a film 500 nm thick on a mirror, with no reflection at its front, absorbs 4.1. With only the radiative loss of a perfect absorber with that gap, a film's efficiency would be 3.3%.", "HSE06 can hold up moments and open a false gap in a compound of a 4d or 5d metal that is really a metal, as many ruthenates and molybdates are."]}, "run_times": {"this_property": ["HSE06 single point (20 atoms, 32 k-points, spin-polarised): 24 s on 16 vCPUs (AMD EPYC).", "PBEsol+U single point, 2 runs (20 atoms, 18 k-points, spin-polarised): 8 to 9 s each on 4 vCPUs (AMD EPYC).", "PBEsol+U search for the lowest filling of the orbitals (20 atoms, 18 k-points, spin-polarised, light settings): 42 s on 4 vCPUs (AMD EPYC).", "HSE06 single point (20 atoms, 32 k-points, spin-polarised): 88 s on 16 vCPUs (AMD EPYC).", "r²SCAN+U single point with independent-particle optics, 2 runs (20 atoms, 150 k-points, spin-polarised): 24 s (1 k-point for the optics, 66 empty bands) and 16 min (97 empty bands) on 16 vCPUs (AMD EPYC).", "Together these used 4.9 vCPU-hours."]}}